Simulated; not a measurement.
{"formula": "Zr2CuAs", "space_group": "P2_1/m", "property": "Bader charges", "method": {"name": "r²SCAN, with Bader's analysis of the density", "program": "our DFT code", "known_error": "In our tests on over 100 crystals, our DFT code's and VASP's mean charges of an element differed by 0.01 e in the median, and by about 0.3 e at most, in perchlorates, where our DFT code's match a calculation with all the electrons."}, "notes": ["A Bader charge is not an oxidation state: in a salt it's usually smaller, and in an alloy it also counts how the atoms share the space.", "Our own script averages the atoms' charges, and gives any maximum of the density on a bond between two like atoms of a non-metal or metalloid to those atoms.", "Electrons between the atoms, as in an electride, count as an atom's unless the density has a maximum there."], "structure": {"cell": {"a": 5.368, "b": 3.741, "c": 7.663, "beta": 110.41}, "sites": [["Zr", "2e", 0.206, 0.25, 0.4294], ["Zr", "2e", 0.2081, 0.25, 0.9258], ["Cu", "2e", 0.6569, 0.25, 0.289], ["As", "2e", 0.653, 0.25, 0.7893]], "relaxed_in": "r²SCAN", "starting_structure": "a calculated one from the Alexandria database"}, "values": {"mean_charges_e": {"Zr": 1.41, "Cu": -1.24, "As": -1.58}, "mean_basin_volumes_Å3": {"Zr": 15.6, "Cu": 18.4, "As": 22.5}}, "ground_state": {"method": "r²SCAN", "program": "our DFT code", "energy_above_hull_meV_per_atom": 18, "magnetic_order": "none"}, "run_times": {"this_property": ["Our DFT code, r²SCAN single point with Bader charges (8 atoms, 630 k-points): 17 s on 16 vCPUs (AMD EPYC)."]}}